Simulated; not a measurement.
{"formula": "Ba8As5I", "space_group": "I-4", "property": "Bader charges", "method": {"name": "r²SCAN+rVV10, with Bader's analysis of the density", "program": "our DFT code", "known_error": "In our tests on over 100 crystals, our DFT code's and VASP's mean charges of an element differed by 0.01 e in the median, and by about 0.3 e at most, in perchlorates, where our DFT code's match a calculation with all the electrons."}, "notes": ["A Bader charge is not an oxidation state: in a salt it's usually smaller, and in an alloy it also counts how the atoms share the space.", "Our own script averages the atoms' charges, and gives any maximum of the density on a bond between two like atoms of a non-metal or metalloid to those atoms.", "The values leave out spin–orbit coupling.", "The remaining notes are on the crystal's structure and ground state.", "The gap in r²SCAN+rVV10 is typically 20 to 30% too narrow, by our tests."], "values": {"mean_charges_e": {"Ba": 1.27, "As": -1.86, "I": -0.85}, "mean_basin_volumes_Å3": {"Ba": 29.4, "As": 44.3, "I": 46.6}}, "structure": {"cell": {"a": 10.047, "c": 9.964}, "sites": [["Ba", "8g", 0.0667, 0.3095, 0.9334], ["Ba", "8g", 0.0803, 0.1633, 0.3097], ["As", "2a", 0, 0, 0], ["As", "8g", 0.1328, 0.2454, 0.6228], ["I", "2c", 0, 0.5, 0.25]], "relaxed_in": "r²SCAN+rVV10", "starting_structure": "a calculated one from the Alexandria database"}, "ground_state": {"method": "r²SCAN+rVV10", "program": "our DFT code", "energy_above_hull_meV_per_atom": 0, "magnetic_order": "none"}, "run_times": {"this_property": ["Our DFT code, r²SCAN+rVV10 single point with Bader charges (14 atoms, 72 k-points): 39 s on 4 vCPUs (Intel Xeon)."]}}